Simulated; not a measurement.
{"formula": "C7H4OBr2", "space_group": "P2_1/m", "property": "effective masses", "method": {"name": "r²SCAN+rVV10 without spin–orbit coupling or phonons, as the bare bands' conductivity masses, averaged over each edge's carriers at 300 K", "program": "The DFT code and BoltzTraP2 26.3.1", "known_error": "We have no test on crystals of molecules or on bands as narrow as its electrons', whose masses depend strongly on the functional, and whose real carriers often hop as small polarons."}, "notes": ["A carrier's mass is the harmonic mean over directions.", "The distance to the next band is the least at one k-point, among the states within 0.1 eV of the edge.", "Coordinates of k are in the reciprocal axes of the conventional cell."], "caution": "The crystal's structure or ground state is in some doubt; see the notes after the results.", "structure": {"cell": {"a": 3.971, "b": 14.714, "c": 6, "beta": 94.76}, "sites": [["C", "2e", 0.1248, 0.25, 0.2063], ["C", "4f", 0.2404, 0.1646, 0.1139], ["C", "4f", 0.4028, 0.1448, 0.928], ["C", "4f", 0.474, 0.7035, 0.2318], ["H", "4f", 0.3584, 0.671, 0.3687], ["H", "4f", 0.4435, 0.0731, 0.8976], ["O", "2e", 0.9406, 0.25, 0.3616], ["Br", "4f", 0.1247, 0.0626, 0.287]], "relaxed_in": "r²SCAN+rVV10", "starting_structure": "a measured one from the Crystallography Open Database"}, "values": {"electron_mass_mₑ": 4.0, "electron_masses_by_direction_mₑ": {"at 2° from the normal to the bc plane": 2.7, "at 2° from c": 5.2, "along b": 5.5}, "electron_density_of_states_mass_mₑ": 4.8, "effective_density_of_conduction_states_at_300_K_per_cm3": 2.6e+20, "conduction_bottom_at": "zone-boundary point k = (0, 0, 0.5)", "distance_to_the_next_conduction_band_eV": 0.0, "hole_mass_mₑ": 1.3, "hole_masses_by_direction_mₑ": {"at 12° from c": 0.87, "at 12° from the normal to the bc plane": 1.4, "along b": 2.2}, "hole_density_of_states_mass_mₑ": 1.3, "effective_density_of_valence_states_at_300_K_per_cm3": 3.8e+19, "valence_top_at": "zone-boundary point k = (0.5, 0, 0)", "distance_to_the_next_valence_band_eV": 0.0}, "ground_state": {"method": "r²SCAN+rVV10", "program": "dft", "energy_above_hull_meV_per_atom": 331, "magnetic_order": "none"}, "notes_on_the_results": {"notes": ["The remaining notes are on the crystal's structure and ground state.", "In our tests on crystals of molecules, so narrow a gap in r²SCAN+rVV10 was typically 25 to 40% narrower than HSE06's, which may itself be too narrow."]}, "run_times": {"this_property": ["r²SCAN+rVV10 single point with band energies, 6 runs (28 atoms, 30 k-points): from 7 s (bands at 5 k-points) to 28 s (bands at 320 k-points) on 16 vCPUs (AMD EPYC), summing to 95 s.", "r²SCAN+rVV10 single point with band energies (28 atoms, 30 k-points, bands at 1 k-point): 11 s on 4 vCPUs (AMD EPYC).", "BoltzTraP2, band interpolation and Boltzmann transport (28 atoms, 4 bands, 567 irreducible k-points): 24 s on 4 vCPUs (AMD EPYC).", "Together these used 28 vCPU-minutes."]}}